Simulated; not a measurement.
{"formula": "ScTi5N4", "space_group": "C2/m", "property": "optical response and colour of a metal", "method": {"name": "r²SCAN", "program": "dft", "known_error": "In our tests on 21 metals, its reflectance near 633 nm missed the measured one by 4 percentage points in the median, but by 19 to 28 in copper, TiN and AuAl₂, and in an earlier test by 38 in VN."}, "notes": ["The spectrum is that of independent particles, without local fields or spin–orbit coupling. The free electrons' damping isn't calculated, but taken as 0.1 eV. The transitions between bands are smeared by 0.1 eV, and their lifetimes, which would smooth peaks and dips, are left out.", "A reflectance is a flat surface's at normal incidence, and the colour is that of its mirror reflection in daylight. They and ε are means over polarisations. The film is free-standing and has that mean ε, and the sunlight is AM1.5G. The sphere is far smaller than the wavelength, and a value for a range is a mean over photon energy.", "The lowest plasmon is taken as the first energy at which ε₁ rises through zero with an ε₂ under 2, or under 5 if that zero is sharp. The strongest peak of energy loss can lie far higher. Over 8 eV ε₁ often grazes zero, so the plasmon can be many eV wide, and another zero could have counted. Its energy hasn't been tested against measurement."], "structure": {"cell": {"a": 12.901, "b": 3.045, "c": 6.152, "beta": 105.17}, "sites": [["Sc", "2a", 0, 0, 0], ["Ti", "2c", 0, 0, 0.5], ["Ti", "4i", 0.3268, 0, 0.6802], ["Ti", "4i", 0.3366, 0, 0.1496], ["N", "4i", 0.172, 0, 0.0894], ["N", "4i", 0.4944, 0, 0.7346]], "relaxed_in": "r²SCAN", "starting_structure": "a calculated one from the Alexandria database"}, "values": {"unscreened_plasma_energy_of_free_electrons_eV": 3.05, "least_unscreened_plasma_energy_over_polarisations_eV": 2.22, "polarisation_of_plasmon_and_onset": "in the direction in which the crystal conducts best", "lowest_plasmon_eV": 14.27, "interband_onset_eV": null, "reflectance_percent": {"450 nm": 44, "550 nm": 49, "633 nm": 54, "650 nm": 54}, "permittivity_at_633_nm": {"ε1": -1.5, "ε2": 19}, "interband_ε2": {"0.5 eV": 41, "0.75 eV": 35, "1 eV": 30, "1.25 eV": 27, "1.5 eV": 24, "2 eV": 18, "3 eV": 12, "5 eV": 8.4}, "plasmonic_quality_−ε1/ε2_at_633_nm": 0.08, "colour_CIELAB": {"L*": 76, "a*": 2, "b*": 5, "C*": 6}, "sunlight_absorbed_by_an_opaque_piece_percent": 46, "daylight_through_a_10_nm_film_percent": 29, "width_of_hyperbolic_range_eV": 0.0, "absorption_of_a_small_sphere_in_water_um2_per_um3": {"400 to 700 nm": 18, "700 to 1350 nm": 5.5}, "mean_interband_ε2_from_800_to_2500_nm": 31}, "ground_state": {"method": "r²SCAN", "program": "dft", "energy_above_hull_meV_per_atom": 67, "magnetic_order": "none"}, "notes_on_the_results": {"notes": ["The free electrons' plasma energy is 3.05 eV (3.9 along b, 2.7 at 3° from c and 2.2 nearly perpendicular to the bc plane). The plasmon is given for light polarised in the direction in which the crystal conducts best. That polarisation's ε₁ first rises through zero at 1.48 eV, but with an ε₂ of 20 that is too damped to count as a plasmon. The lowest zero that is sharp, or has little loss, is the plasmon at 14.27 eV.", "Up to 8 eV, the mean ε₂ of the transitions between bands has a local peak of 8.7 at 4.8 eV. For light polarised in the direction in which the crystal conducts best, the ε₂ of the transitions between bands is already over 1 at 0.3 eV, the lowest energy that is looked at, so no onset is given. A clear window, in which it stays under 1 just above the plasmon, is looked for only where the plasmon lies under 5 eV.", "At 633 nm, by axis, ε is −4.1 + 19i at 7° from c, −0.68 + 14i along b and 0.18 + 23i nearly perpendicular to the bc plane. Depending on the polarisation, the reflectance runs from 48 to 57%, a contrast of 8 points by the unrounded values.", "Between 0.5 and 5 eV, a small sphere of it in water absorbs with its most prominent peak at 3.84 eV, where its cross-section for each volume is 46 μm² per μm³ and ε is −1.3 + 6.0i for the polarisation that absorbs most. The sphere's plasmon needs ε₁ near −3.5 and a small ε₂.", "From 2.02 eV to 3.99 eV, ε₁ is negative for one polarisation and positive for another, and that is the widest of several such stretches. But to count as hyperbolic it has to be larger in size than ε₂ in both, and no such range is 0.05 eV wide. Within that stretch it comes nearest at 3.64 eV, where ε is −2.7 + 8.3i at 33° from a and 1.9 + 7.7i along b."]}, "run_times": {"this_property": ["r²SCAN single point with independent-particle optics (10 atoms, 525 k-points, 69 empty bands): 35 min on 4 vCPUs (AMD EPYC)."]}}